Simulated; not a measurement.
{"formula": "CuFeAlO4", "space_group": "P2_1", "property": "phonon spectrum", "method": {"name": "harmonic phonons by finite displacements in r²SCAN+U", "program": "The DFT code for the forces and phonopy 4.13 for the interpolation, with our own scripts for the force constants and sums", "known_error": "In our tests of r²SCAN on magnetic insulators, mostly with a U, the highest optical frequency at Γ, without any longitudinal shift, was typically 1% from the measured one and at worst 35% (17 crystals), and the entropy, which lacks the spins' part, up to 22% too low (4)."}, "notes": ["The force constants are from frozen waves at 8 distinct wavevectors, on a superlattice that is at least 11 Å across.", "The LO–TO splitting is from Born charges and ε∞ found by perturbation theory with PBEsol+U, on the crystal as relaxed in PBEsol+U, with a U of 7 eV on Cu and 3.5 eV on Fe, so the longitudinal modes and the highest frequency are less sure than the rest.", "The optical frequencies at Γ are without the shift of the longitudinal modes.", "The sums over the modes are given whether or not the crystal survives to each temperature, and leave out anharmonicity, thermal expansion and the spins' part.", "An instability between the calculated wavevectors could be missed, as could a weak one to a uniform strain.", "The Debye temperature is that of a Debye spectrum with the same mean frequency, and can lie far from the usual one, which rests on the sound waves.", "The dispersion's lines are in the reciprocal axes of the conventional cell, and run from Γ up to the wave that doubles the primitive cell. A point with * is interpolated, which is least sure for the lowest branches, and can make a real mode imaginary. At ζ = 0 the longitudinal modes have their shift for that direction.", "Wavevectors q are in the reciprocal axes of the conventional cell.", "The remaining notes are on the crystal's structure and ground state.", "r²SCAN binds monovalent Cu in oxides too weakly against divalent Cu and the metal, by about 0.1 eV for each Cu atom in our test against measurement. So it makes Cu₂O unstable against CuO and Cu, though the real one is stable.", "r²SCAN+U can choose the wrong magnetic order, or give one to a crystal that really has none."], "caution": "The crystal's structure or ground state is in some doubt; see the notes after the results.", "values": {"has_imaginary_modes": false, "highest_frequency_cm-1": 761, "optical_frequencies_at_gamma_cm-1": [125, 129, 131, 138, 141, 144, 159, 163, 170, 174, 185, 188, 197, 198, 200, 209, 216, 221, 228, 234, 235, 240, 254, 255, 267, 282, 288, 305, 312, 314, 323, 332, 334, 347, 354, 358, 370, 378, 380, 385, 386, 400, 412, 436, 438, 442, 444, 450, 460, 464, 466, 488, 490, 496, 501, 511, 513, 523, 524, 528, 530, 535, 542, 543, 550, 560, 569, 581, 583, 598, 601, 610, 610, 626, 658, 686, 700, 723, 730, 742, 745], "highest_longitudinal_frequency_at_gamma_cm-1": 761, "frequencies_at_zone_boundary_cm-1": {"q = (0, 1/2, 1/2)": [39, 39, 111, 111, 125, 125, 139, 139, 151, 151, 178, 178, 187, 187, 201, 201, 213, 213, 221, 221, 227, 227, 250, 250, 261, 261, 270, 270, 283, 283, 297, 297, 322, 322, 338, 338, 358, 358, 370, 370, 382, 382, 388, 388, 407, 407, 419, 419, 436, 436, 446, 446, 463, 463, 480, 480, 498, 498, 509, 509, 519, 519, 531, 531, 538, 538, 554, 554, 567, 567, 590, 590, 616, 616, 632, 632, 673, 673, 684, 684, 730, 730, 744, 744], "q = (0, 0, 1/2)": [74, 97, 99, 120, 120, 128, 142, 144, 148, 159, 174, 178, 185, 188, 198, 199, 208, 211, 216, 217, 225, 230, 240, 242, 248, 263, 270, 275, 281, 294, 299, 311, 312, 332, 336, 346, 350, 350, 363, 367, 377, 382, 387, 390, 400, 418, 418, 425, 431, 438, 446, 453, 462, 467, 480, 486, 501, 502, 508, 511, 517, 524, 529, 530, 534, 536, 542, 559, 564, 573, 580, 596, 609, 626, 634, 641, 645, 660, 703, 711, 722, 728, 742, 743], "q = (0, 1/2, 0)": [81, 81, 84, 84, 115, 115, 144, 144, 158, 158, 170, 170, 178, 178, 191, 191, 201, 201, 210, 210, 219, 219, 235, 235, 249, 249, 266, 266, 288, 288, 303, 303, 319, 319, 336, 336, 354, 354, 364, 364, 382, 382, 401, 401, 409, 409, 431, 431, 450, 450, 460, 460, 470, 470, 488, 488, 502, 502, 511, 511, 522, 522, 530, 530, 540, 540, 556, 556, 568, 568, 587, 587, 600, 600, 610, 610, 676, 676, 693, 693, 726, 726, 745, 745], "q = (1/2, 0, 0)": [86, 98, 112, 122, 128, 129, 138, 146, 167, 170, 174, 176, 183, 183, 191, 199, 202, 213, 224, 225, 232, 240, 240, 243, 250, 257, 276, 277, 296, 306, 308, 313, 323, 330, 336, 345, 348, 354, 358, 361, 379, 380, 390, 394, 403, 412, 417, 422, 430, 433, 447, 450, 456, 461, 478, 492, 493, 494, 501, 515, 518, 524, 527, 536, 538, 545, 547, 550, 567, 572, 580, 589, 597, 609, 613, 644, 666, 684, 704, 715, 717, 717, 749, 754], "q = (1/2, 1/2, 0)": [101, 101, 109, 109, 117, 117, 131, 131, 158, 158, 180, 180, 185, 185, 201, 201, 215, 215, 224, 224, 231, 231, 246, 246, 263, 263, 275, 275, 291, 291, 314, 314, 333, 333, 336, 336, 355, 355, 360, 360, 378, 378, 390, 390, 408, 408, 419, 419, 433, 433, 448, 448, 459, 459, 475, 475, 494, 494, 503, 503, 522, 522, 536, 536, 544, 544, 554, 554, 562, 562, 587, 587, 601, 601, 634, 634, 680, 680, 695, 695, 722, 722, 752, 752], "q = (1/2, 0, 1/2)": [104, 108, 129, 135, 144, 146, 148, 165, 166, 170, 172, 184, 195, 196, 198, 204, 213, 214, 217, 225, 231, 236, 238, 252, 258, 258, 270, 271, 287, 289, 307, 325, 327, 330, 339, 343, 347, 351, 361, 373, 376, 387, 391, 398, 410, 410, 418, 430, 434, 438, 442, 448, 450, 464, 467, 485, 502, 504, 508, 516, 525, 527, 530, 538, 539, 541, 551, 552, 557, 574, 579, 593, 598, 603, 615, 641, 680, 682, 684, 693, 715, 719, 741, 746], "q = (1/2, 1/2, 1/2)": [105, 105, 134, 134, 145, 145, 155, 155, 169, 169, 178, 178, 199, 199, 204, 204, 212, 212, 222, 222, 232, 232, 248, 248, 259, 259, 279, 279, 291, 291, 312, 312, 327, 327, 339, 339, 347, 347, 358, 358, 375, 375, 400, 400, 411, 411, 416, 416, 439, 439, 449, 449, 460, 460, 470, 470, 504, 504, 514, 514, 523, 523, 534, 534, 540, 540, 557, 557, 570, 570, 573, 573, 611, 611, 627, 627, 680, 680, 690, 690, 717, 717, 744, 744]}, "dispersion_cm-1": {"(ζ, 0, 0)": {"ζ = 0": [0, 0, 0, 125, 129, 131, 138, 141, 144, 159, 163, 171, 175, 185, 188, 197, 199, 200, 209, 216, 221, 228, 235, 235, 240, 254, 255, 267, 282, 289, 305, 313, 314, 323, 332, 335, 348, 354, 358, 372, 379, 380, 386, 390, 399, 412, 437, 438, 443, 444, 450, 460, 465, 474, 488, 495, 496, 502, 511, 514, 523, 524, 530, 531, 542, 543, 550, 551, 560, 569, 583, 593, 598, 609, 610, 626, 658, 686, 694, 716, 723, 730, 745, 760], "ζ = 1/4*": [46, 63, 116, 121, 126, 127, 141, 150, 155, 161, 166, 176, 180, 185, 187, 192, 194, 207, 211, 223, 226, 228, 232, 243, 248, 265, 266, 277, 289, 300, 307, 312, 320, 325, 334, 338, 351, 352, 357, 359, 375, 383, 387, 394, 395, 410, 430, 433, 439, 448, 449, 452, 461, 471, 482, 487, 494, 499, 506, 508, 519, 525, 527, 533, 543, 544, 548, 555, 563, 574, 576, 591, 598, 608, 613, 641, 655, 688, 700, 712, 721, 726, 746, 757], "ζ = 1/2": [86, 98, 112, 122, 128, 129, 138, 146, 167, 170, 174, 176, 183, 183, 191, 199, 202, 213, 224, 225, 232, 240, 240, 243, 250, 257, 276, 277, 296, 306, 308, 313, 323, 330, 336, 345, 348, 354, 358, 361, 379, 380, 390, 394, 403, 412, 417, 422, 430, 433, 447, 450, 456, 461, 478, 492, 493, 494, 501, 515, 518, 524, 527, 536, 538, 545, 547, 550, 567, 572, 580, 589, 597, 609, 613, 644, 666, 684, 704, 715, 717, 717, 749, 754]}, "(0, ζ, 0)": {"ζ = 0": [0, 0, 0, 125, 129, 131, 138, 141, 144, 159, 163, 170, 176, 185, 188, 197, 198, 200, 210, 216, 221, 228, 234, 235, 240, 255, 264, 267, 286, 288, 305, 312, 315, 323, 332, 334, 347, 354, 363, 370, 378, 385, 385, 399, 411, 418, 436, 438, 442, 450, 460, 463, 464, 466, 490, 491, 501, 506, 513, 516, 524, 528, 529, 535, 542, 543, 547, 557, 567, 573, 581, 583, 601, 606, 610, 610, 654, 686, 699, 700, 723, 733, 742, 749], "ζ = 1/4*": [42, 44, 63, 111, 116, 130, 140, 145, 149, 163, 163, 171, 178, 183, 189, 197, 199, 206, 209, 211, 214, 225, 232, 238, 242, 253, 264, 268, 286, 287, 302, 311, 317, 323, 333, 335, 349, 358, 362, 368, 377, 389, 393, 394, 409, 422, 426, 436, 446, 450, 460, 461, 463, 475, 484, 491, 504, 504, 510, 514, 521, 525, 530, 536, 538, 544, 548, 562, 563, 574, 581, 588, 601, 603, 610, 611, 661, 684, 697, 697, 723, 731, 743, 748], "ζ = 1/2": [81, 81, 84, 84, 115, 115, 144, 144, 158, 158, 170, 170, 178, 178, 191, 191, 201, 201, 210, 210, 219, 219, 235, 235, 249, 249, 266, 266, 288, 288, 303, 303, 319, 319, 336, 336, 354, 354, 364, 364, 382, 382, 401, 401, 409, 409, 431, 431, 450, 450, 460, 460, 470, 470, 488, 488, 502, 502, 511, 511, 522, 522, 530, 530, 540, 540, 556, 556, 568, 568, 587, 587, 600, 600, 610, 610, 676, 676, 693, 693, 726, 726, 745, 745]}, "(0, 0, ζ)": {"ζ = 0": [0, 0, 0, 125, 129, 131, 138, 141, 144, 159, 163, 171, 175, 187, 188, 197, 198, 200, 209, 216, 221, 228, 234, 235, 241, 254, 255, 267, 282, 288, 308, 312, 314, 323, 332, 334, 354, 358, 359, 372, 378, 380, 385, 386, 399, 412, 436, 438, 442, 444, 450, 460, 465, 470, 488, 490, 496, 506, 511, 514, 523, 528, 530, 535, 541, 543, 550, 556, 560, 569, 581, 591, 598, 609, 610, 626, 658, 686, 699, 716, 723, 730, 744, 745], "ζ = 1/4*": [44, 60, 103, 109, 129, 132, 139, 140, 151, 160, 162, 171, 184, 187, 190, 195, 200, 208, 211, 221, 224, 229, 230, 241, 251, 259, 266, 274, 278, 293, 299, 310, 319, 322, 332, 341, 343, 355, 365, 370, 373, 384, 386, 392, 403, 411, 425, 432, 439, 441, 451, 461, 463, 470, 482, 488, 494, 504, 510, 512, 518, 521, 526, 532, 538, 542, 551, 559, 566, 571, 575, 595, 606, 614, 624, 629, 654, 677, 700, 714, 724, 728, 742, 744], "ζ = 1/2": [74, 97, 99, 120, 120, 128, 142, 144, 148, 159, 174, 178, 185, 188, 198, 199, 208, 211, 216, 217, 225, 230, 240, 242, 248, 263, 270, 275, 281, 294, 299, 311, 312, 332, 336, 346, 350, 350, 363, 367, 377, 382, 387, 390, 400, 418, 418, 425, 431, 438, 446, 453, 462, 467, 480, 486, 501, 502, 508, 511, 517, 524, 529, 530, 534, 536, 542, 559, 564, 573, 580, 596, 609, 626, 634, 641, 645, 660, 703, 711, 722, 728, 742, 743]}}, "density_of_states": {"bin_width_cm-1": 40, "percent_of_modes": [0, 1, 3, 7, 8, 9, 6, 5, 7, 7, 7, 6, 7, 9, 5, 4, 2, 4, 4]}, "mean_frequency_cm-1": 391, "mean_frequency_by_element_cm-1": {"Cu": 212, "Fe": 269, "Al": 406, "O": 462}, "debye_temperature_of_the_mean_frequency_K": 749, "widest_gap_cm-1": 7, "branch_groups": [{"branches": 82, "range_cm-1": [0, 733], "kinetic_energy_percent": {"O": 56, "Cu": 15, "Al": 15, "Fe": 14}}, {"branches": 2, "range_cm-1": [740, 761], "kinetic_energy_percent": {"O": 89}}], "zero_point_energy_meV_per_atom": 72.6, "vibrational_free_energy_meV_per_atom": {"50 K": 73, "100 K": 72, "200 K": 65, "298 K": 52, "600 K": -24, "1000 K": -179}, "vibrational_entropy_J_per_K_mol_atoms": {"50 K": 0.6, "100 K": 3.0, "200 K": 9.8, "298 K": 16.3, "600 K": 30.9, "1000 K": 43.0}, "isochoric_heat_capacity_J_per_K_mol_atoms": {"50 K": 1.6, "100 K": 6.0, "200 K": 13.9, "298 K": 18.3, "600 K": 22.9, "1000 K": 24.2}, "isochoric_specific_heat_at_298_K_J_per_g_K": 0.61, "mean_on_site_force_constant_N_per_m": {"Cu": 206, "Fe": 305, "Al": 293, "O": 227}, "rms_displacement_along_one_axis_at_298_K_Å": {"Cu": 0.071, "Fe": 0.066, "Al": 0.067, "O": 0.079}, "rms_displacement_along_one_axis_at_0_K_Å": {"Cu": 0.039, "Fe": 0.038, "Al": 0.044, "O": 0.054}, "rms_displacement_by_axis_at_298_K_Å": {"Cu": {"a": 0.067, "b": 0.079, "c": 0.068}, "Fe": {"a": 0.063, "b": 0.071, "c": 0.066}, "Al": {"a": 0.063, "b": 0.071, "c": 0.066}, "O": {"a": 0.073, "b": 0.086, "c": 0.078}}}, "structure": {"cell": {"a": 5.733, "b": 8.369, "c": 5.788, "beta": 91.06}, "sites": [["Cu", "2a", 0.0025, 0, 0.2526], ["Cu", "2a", 0.2484, 0.7437, 0.5017], ["Fe", "2a", 0.2467, 0.1199, 0.7528], ["Fe", "2a", 0.2586, 0.3771, 0.2437], ["Al", "2a", 0.2495, 0.7489, 0.0012], ["Al", "2a", 0.497, 0.4966, 0.7495], ["O", "2a", 0.0141, 0.762, 0.7784], ["O", "2a", 0.0346, 0.7332, 0.2433], ["O", "2a", 0.258, 0.4944, 0.5249], ["O", "2a", 0.2634, 0.5183, 0.9782], ["O", "2a", 0.2626, 0.9816, 0.0208], ["O", "2a", 0.2678, 0.0008, 0.4738], ["O", "2a", 0.4763, 0.7324, 0.7571], ["O", "2a", 0.4979, 0.7667, 0.2231]], "relaxed_in": "r²SCAN+U (U = 2.5 eV on Fe)", "starting_structure": "a calculated one from the Open Quantum Materials Database"}, "ground_state": {"method": "r²SCAN+U", "program": "dft", "energy_above_hull_meV_per_atom": 53, "magnetic_order": "antiferromagnetic"}, "notes_on_the_results": {"notes": ["The zone's boundary is listed only where a wave doubles the cell. The softest mode there has 51% of its kinetic energy on O, 21% on Cu, 17% on Fe and 11% on Al. O moves furthest.", "The forces are those of its calculated antiferromagnetic order at 0 K.", "The remaining notes are on the crystal's structure and ground state.", "The crystal's relaxation began in space group P4_122 with 28 atoms in the primitive cell, and didn't keep that symmetry.", "The crystal has moments on Cu, which has no U, and in our tests on such compounds the gap in r²SCAN+U was typically a third of HSE06's."]}, "run_times": {"this_property": ["r²SCAN+U single point, 379 runs (spin-polarised): from 69 s (56 atoms, 96 k-points) to 19 min (112 atoms, 48 k-points) on 16 vCPUs, summing to 35 h.", "PBEsol+U single point, 3 runs (56 atoms, spin-polarised): from 26 s (16 k-points) to 78 s (72 k-points) on 16 vCPUs (Intel Xeon), summing to 2.3 min.", "PBEsol+U search for the lowest filling of the orbitals (56 atoms, 4 k-points, spin-polarised, light settings): 69 s on 16 vCPUs (Intel Xeon).", "PBEsol+U relaxation (56 atoms, 16 k-points, spin-polarised, 9 steps): 77 s on 16 vCPUs (Intel Xeon).", "PBEsol+U single point with band energies, 2 runs (56 atoms, 72 k-points, spin-polarised): 1.9 min (bands at 31 k-points) and 3.8 min (bands at 54 k-points) on 16 vCPUs (Intel Xeon).", "PBEsol+U DFPT permittivity and Born charges with their ground state (56 atoms, 36 k-points, further k-points of its own for the field's response, spin-polarised): 7.8 min on 16 vCPUs (Intel Xeon).", "phonopy, phonon spectrum and thermal properties from given force constants (28 atoms): 8 s on 4 vCPUs (AMD EPYC).", "phonopy, phonon density of states from given force constants (28 atoms): 4 s on 4 vCPUs (AMD EPYC).", "phonopy, phonon dispersion from given force constants (28 atoms): 2 s on 4 vCPUs (AMD EPYC).", "Together these used 564 vCPU-hours."]}}